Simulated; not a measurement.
{"formula": "C8H10Br2", "space_group": "C2/c", "property": "electric field gradients and quadrupole couplings", "method": {"name": "r²SCAN+rVV10", "program": "dft", "known_error": "In our tests on 74 crystals, 83 quadrupole couplings of various elements lay typically 10% from the measured ones, and within 25% four times in five, though small ones can be far off."}, "notes": ["The gradients are for atoms at rest. Vzz is the tensor's principal value of largest size. A coupling is the size of eQVzz/h, for the isotope's tabulated quadrupole moment Q (Stone, IAEA, INDC(NDS)-0833, 2021). A site's number counts its element's sites in the structure's order.", "Our tests had no ²H. Where water or a CH₃, NH₃ or NH₄ group turns, a measured coupling is an average, and can be far smaller.", "The remaining notes are on the crystal's structure and ground state.", "In a crystal of molecules, the gap in r²SCAN+rVV10 was typically 35 to 45% narrower than by G₀W₀ in our tests."], "caution": "Some of these results are doubtful; see the notes after them.", "structure": {"cell": {"a": 18.953, "b": 4.45, "c": 12.463, "beta": 128.63}, "sites": [["C", "8f", 0.0093, 0.1944, 0.1233], ["C", "8f", 0.0661, -0.0004, 0.9061], ["C", "8f", 0.088, 0.2562, 0.2444], ["C", "8f", 0.1289, 0.163, 0.3873], ["H", "8f", 0.0041, 0.2942, 0.4671], ["H", "8f", 0.0413, 0.2086, 0.8479], ["H", "8f", 0.1078, 0.0641, 1.0144], ["H", "8f", 0.1566, 0.3626, 0.4534], ["H", "8f", 0.1872, 0.0188, 0.4257], ["Br", "8f", 0.1713, 0.5057, 0.2428]], "relaxed_in": "r²SCAN+rVV10", "starting_structure": "a measured one from the Crystallography Open Database"}, "values": {"sites": {"C1": {"Vzz_1e21_V_per_m2": 2.11, "asymmetry": 0.4}, "C2": {"Vzz_1e21_V_per_m2": -1.14, "asymmetry": 0.75}, "C3": {"Vzz_1e21_V_per_m2": -3.65, "asymmetry": 0.93}, "C4": {"Vzz_1e21_V_per_m2": 1.02, "asymmetry": 0.48}, "H1": {"Vzz_1e21_V_per_m2": 2.87, "asymmetry": 0.07, "isotope": "2H", "quadrupole_coupling_size_MHz": 0.198, "highest_NQR_line_MHz": 0.152}, "H2": {"Vzz_1e21_V_per_m2": 2.79, "asymmetry": 0.02, "isotope": "2H", "quadrupole_coupling_size_MHz": 0.193, "highest_NQR_line_MHz": 0.146}, "H3": {"Vzz_1e21_V_per_m2": 2.69, "asymmetry": 0.03, "isotope": "2H", "quadrupole_coupling_size_MHz": 0.186, "highest_NQR_line_MHz": 0.141}, "H4": {"Vzz_1e21_V_per_m2": 2.68, "asymmetry": 0.04, "isotope": "2H", "quadrupole_coupling_size_MHz": 0.185, "highest_NQR_line_MHz": 0.141}, "H5": {"Vzz_1e21_V_per_m2": 2.69, "asymmetry": 0.04, "isotope": "2H", "quadrupole_coupling_size_MHz": 0.186, "highest_NQR_line_MHz": 0.141}, "Br": {"Vzz_1e21_V_per_m2": 69.1, "asymmetry": 0.1, "Vzz_axis": "towards a neighbouring C", "isotope": "79Br", "quadrupole_coupling_size_MHz": 516, "highest_NQR_line_MHz": 258}}}, "ground_state": {"method": "r²SCAN+rVV10", "program": "dft", "energy_above_hull_meV_per_atom": 158, "magnetic_order": "none"}, "notes_on_the_results": {"notes": ["Among the atoms of Br, Vzz lies along 2 different directions.", "By Löwdin's projections, Br's p orbital along the axis of Vzz holds 1.24 electrons, and the two across it 1.94 each on average. These counts move charge from anions to cations, so they compare only between sites with like neighbours, and to about 0.03 electron. In our tests such counts followed large changes of a gradient, but not always those of about 10%.", "Where the asymmetry is near 1, Vzz's sign and axis say little.", "The remaining notes are on the crystal's structure and ground state.", "Its volume ends 8% smaller than in the measured structure from which it began. The calculation leaves out thermal and zero-point expansion."]}, "run_times": {"this_property": ["r²SCAN+rVV10 single point with electric field gradients (40 atoms, 96 k-points): 10 s on 16 vCPUs (AMD EPYC).", "r²SCAN+rVV10 single point (40 atoms, 96 k-points): 15 s on 16 vCPUs (AMD EPYC).", "Together these used 6.7 vCPU-minutes."]}}